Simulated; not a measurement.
{"formula": "Sc3Mn2PtGe3", "space_group": "Amm2", "property": "relaxed structure and formation energy", "method": {"name": "r²SCAN", "program": "dft", "known_error": "On magnetic metals in our tests, it missed measured formation enthalpies by 0.08 eV per atom and volumes by 2% on average. Its competing phases and elements may have used any of our builds. Put on one zero, their energies agreed within 0.13 meV per atom in nine of ten, but about one magnetic run in fifty ended in another state."}, "notes": ["A learned potential took the relaxation's first steps, and DFT finished it. No distortion of lower symmetry was looked for, except any that an order of spins or orbitals brings, so the crystal may be unstable against one.", "The values with spin–orbit coupling rest on a further run, with no atom moved and the spins started along c. All the others leave it out.", "The hull is built from a list of measured and predicted phases of these elements, in the same method. Most of those were relaxed by a learned potential and then loosely by DFT, which in a few left the potential's cell as it was.", "In our tests the cohesive energies of 22 transition metals missed by 0.4 eV per atom on average, and a compound carries its elements' errors in proportion.", "The states at the Fermi level are averaged over about 0.1 eV.", "A label such as Sc1 counts that element's sites, in the structure's order.", "The formation energy is relative to hcp Sc (ferromagnetic in r²SCAN, unlike the real metal; the moments lower that metal by about 40 meV per Sc atom), antiferromagnetic δ-Mn (lower in r²SCAN than its usual form), fcc Pt and diamond Ge.", "Our list of phases has no other structure of this formula, so none was compared.", "r²SCAN can give a metal moments that are too large, or that the real one lacks, and can choose the wrong order."], "values": {"formation_energy_eV_per_atom": -0.851, "energy_above_hull_meV_per_atom": 0, "cohesive_energy_eV_per_atom": 4.84, "band_gap_eV": 0.0, "states_at_fermi_level_per_eV_per_atom": 0.37, "unenhanced_sommerfeld_coefficient_mJ_per_K2_per_mol_of_atoms": 0.88, "density_g_per_cm3": 7.06, "volume_Å3_per_atom": 17.19, "magnetic_order": "antiferromagnetic", "kind_of_order_is_decided_in_this_method": true, "net_moment_μB_per_formula_unit": 0.0, "formation_energy_with_spin_orbit_eV_per_atom": -0.847, "band_gap_with_spin_orbit_eV": 0.0, "states_at_fermi_level_with_spin_orbit_per_eV_per_atom": 0.38, "dimensions_of_bonding": 3, "is_polar": true, "nearest_neighbours_Å": {"Mn–Ge": 2.55, "Pt–Ge": 2.59, "Sc–Ge": 2.82}, "neighbours": {"Sc1": "5 Ge at 2.84 Å, 2 Pt at 2.91 Å, 4 Mn at 3.22 Å and 4 Sc (2 at 3.37 and 2 at 3.54 Å)", "Sc2": "5 Ge (3 at 2.82 and 2 at 2.83 Å), 4 Mn (2 at 3.05 and 2 at 3.14 Å), 2 Pt at 3.14 Å and 4 Sc (1 at 3.37, 2 at 3.47 and 1 at 3.54 Å)", "Mn": "4 Ge (2 at 2.55 and 2 at 2.58 Å), 1 Mn at 2.80 Å, 1 Pt at 2.82 Å and 6 Sc (2 at 3.05, 2 at 3.14 and 2 at 3.22 Å)", "Pt": "4 Ge (2 at 2.59 and 2 at 2.63 Å), 2 Mn at 2.82 Å and 6 Sc (2 at 2.91 and 4 at 3.14 Å)", "Ge1": "4 Mn at 2.55 Å, 2 Pt at 2.63 Å and 3 Sc (2 at 2.82 and 1 at 2.84 Å)", "Ge2": "2 Mn at 2.58 Å, 1 Pt at 2.59 Å and 6 Sc (2 at 2.82, 2 at 2.83 and 2 at 2.84 Å)"}, "shortest_distances_of_other_pairs_Å": {"Ge–Ge": 3.82, "Pt–Pt": 4.0}, "lowest_mixture_of_other_formulas": [{"formula": "ScMnGe", "space_group": "Pnma", "share_of_atoms": 0.667, "formation_energy_eV_per_atom": -0.687, "structure_is_by_analogy": true}, {"formula": "ScPtGe", "space_group": "Pnma", "share_of_atoms": 0.333, "formation_energy_eV_per_atom": -1.149, "structure_is_from": "the Materials Project"}], "energy_above_that_mixture_meV_per_atom": -10}, "structure": {"cell": {"a": 4, "b": 11.628, "c": 6.653}, "sites": [["Sc", "2a", 0, 0, 0], ["Sc", "4d", 0, 0.2074, 0.3542], ["Mn", "4e", 0.5, 0.1203, 0.6854], ["Pt", "2b", 0.5, 0, 0.3167], ["Ge", "2a", 0, 0, 0.5734], ["Ge", "4e", 0.5, 0.169, 0.0635]], "relaxed_in": "r²SCAN", "before_relaxation": {"source": "a calculated one from the Open Quantum Materials Database", "space_group": "Amm2", "cell": {"a": 3.943, "b": 11.455, "c": 6.701}, "sites": [["Sc", "2a", 0, 0, 0], ["Sc", "4d", 0, 0.2076, 0.363], ["Mn", "4e", 0.5, 0.1178, 0.6977], ["Pt", "2b", 0.5, 0, 0.331], ["Ge", "2a", 0, 0, 0.5909], ["Ge", "4e", 0.5, 0.1706, 0.0689]]}}, "notes_on_the_results": {"notes": ["The relaxed crystal is itself among the listed phases, one from OQMD."]}, "run_times": {"relaxation_and_ground_state": ["The learned potential PET-OMat, first guess at the structure, which DFT may not use (9 atoms): 13 s on 4 vCPUs (Intel Xeon).", "r²SCAN single point, 5 runs (9 atoms, spin-polarised): from 21 s (60 k-points) to 50 s (324 k-points, light settings) on 4 vCPUs (Intel Xeon), summing to 3.4 min.", "r²SCAN single point, 10 runs (spin-polarised): from 10 s (9 atoms, 224 k-points, light settings) to 56 s (9 atoms, 540 k-points) on 16 vCPUs (Intel Xeon), summing to 5.1 min.", "r²SCAN relaxation, 3 runs (spin-polarised): from 36 s (9 atoms, 240 k-points, 6 steps) to 1.8 min (18 atoms, 144 k-points, 6 steps) on 16 vCPUs (Intel Xeon), summing to 3.4 min.", "r²SCAN single point with band energies (18 atoms, 270 k-points, bands at 147 k-points, spin-polarised): 4.0 min on 16 vCPUs (Intel Xeon).", "r²SCAN single point with density of states (18 atoms, 64 k-points, 512-point k-mesh for the density of states, spin-polarised): 64 s on 16 vCPUs (Intel Xeon).", "r²SCAN+SOC single point with density of states (18 atoms, 64 k-points, 512-point k-mesh for the density of states): 2.5 min on 16 vCPUs (Intel Xeon).", "Together these used 4.5 vCPU-hours."]}}